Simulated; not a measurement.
{"formula": "Pb3Ga2Cl8", "space_group": "C2/m", "property": "electric field gradients and quadrupole couplings", "method": {"name": "r²SCAN+rVV10", "program": "dft", "known_error": "In our tests on 74 crystals, 83 quadrupole couplings of various elements lay typically 10% from the measured ones, and within 25% four times in five, though small ones can be far off."}, "notes": ["The gradients are for atoms at rest. Vzz is the tensor's principal value of largest size. A coupling is the size of eQVzz/h, for the isotope's tabulated quadrupole moment Q (Stone, IAEA, INDC(NDS)-0833, 2021). A site's number counts its element's sites in the structure's order.", "Spin–orbit coupling is left out, which can move the gradients at and beside Pb. In our tests it moved some heavy elements' by next to nothing, and Bi's in Bi₂Se₃ by over half.", "We haven't compared a gradient at Pb1 and Pb2 with measurement, so the known error doesn't cover it.", "The remaining notes are on the crystal's structure and ground state.", "Without spin–orbit coupling, the gap in r²SCAN+rVV10 of a halide of Tl or Pb is typically about 10% too narrow.", "With spin–orbit coupling a gap in r²SCAN+rVV10 is usually too narrow, so it needn't be nearer the real one than the gap without."], "structure": {"cell": {"a": 13.416, "b": 8.483, "c": 7.214, "beta": 90.13}, "sites": [["Pb", "2a", 0, 0, 0], ["Pb", "4h", 0, 0.2589, 0.5], ["Ga", "4i", 0.2824, 0, 0.994], ["Cl", "4i", 0.1179, 0, 0.3382], ["Cl", "4i", 0.3786, 0, 0.6593], ["Cl", "8j", 0.1178, 0.2489, 0.8352]], "relaxed_in": "r²SCAN+rVV10", "starting_structure": "a calculated one from the Alexandria database"}, "values": {"sites": {"Pb1": {"Vzz_1e21_V_per_m2": 5.23, "asymmetry": 0.06}, "Pb2": {"Vzz_1e21_V_per_m2": 5.46, "asymmetry": 0.21}, "Ga": {"Vzz_1e21_V_per_m2": -0.57, "asymmetry": 0.38, "isotope": "69Ga", "quadrupole_coupling_size_MHz": 2.34, "highest_NQR_line_MHz": 1.2}, "Cl1": {"Vzz_1e21_V_per_m2": -0.8, "asymmetry": 0.4, "Vzz_axis": "along a", "isotope": "35Cl", "quadrupole_coupling_size_MHz": 1.59, "highest_NQR_line_MHz": 0.816}, "Cl2": {"Vzz_1e21_V_per_m2": -7.41, "asymmetry": 0.69, "Vzz_axis": "at 77° to its shortest bond (to Ga)", "isotope": "35Cl", "quadrupole_coupling_size_MHz": 14.6, "highest_NQR_line_MHz": 7.88}, "Cl3": {"Vzz_1e21_V_per_m2": -6.31, "asymmetry": 0.54, "Vzz_axis": "at 77° to its shortest bond (to Ga)", "isotope": "35Cl", "quadrupole_coupling_size_MHz": 12.5, "highest_NQR_line_MHz": 6.53}}}, "ground_state": {"method": "r²SCAN+rVV10", "program": "dft", "energy_above_hull_meV_per_atom": 147, "magnetic_order": "none"}, "notes_on_the_results": {"notes": ["By Löwdin's projections, Cl1's p orbital along the axis of Vzz holds 1.83 electrons, and the two across it 1.81 each on average; Cl2's p orbital along the axis of Vzz holds 1.92 electrons, and the two across it 1.76 each on average; Cl3's p orbital along the axis of Vzz holds 1.90 electrons, and the two across it 1.76 each on average. These counts move charge from anions to cations, so they compare only between sites with like neighbours, and to about 0.03 electron. In our tests an imbalance of under 0.2 electron followed the gradient poorly."]}, "run_times": {"this_property": ["r²SCAN+rVV10 single point with electric field gradients (13 atoms, 90 k-points): 14 s on 16 vCPUs (Intel Xeon).", "r²SCAN+rVV10 single point (13 atoms, 90 k-points): 13 s on 16 vCPUs (Intel Xeon).", "Together these used 7.2 vCPU-minutes."]}}